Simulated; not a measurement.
{"material": "amorphous SiO₂/largely crystalline HfO₂ with an oxide layer of 75% Tc and 25% B", "family": "dipole layers between amorphous silica and largely crystalline hafnia", "design": {"dopant": "B", "codopant": "Tc", "share": 75}, "added_cations_1e14_per_cm2": {"B": 1.81, "Tc": 5.44}, "method": "Learned potentials made this structure. NEP89 quenched the two films, and PET-MAD relaxed them, and then, with every mass set to 25 u, melted the middle of the stack at 5000 K, held it at 3200 K for 4.5 ps, cooled it to 1400 K in 9 ps and then to 100 K, and relaxed it. r²SCAN at 500 eV (PAW, Γ point, dipole correction) then relaxed it for up to 12 steps, towards 0.12 eV/Å. Atoms tagged 0 stayed where the potentials put them, and those tagged 2 moved as one body. The undoped stacks' and crystalline oxides' values were calculated beforehand in the DFT code, with the same PAW files. A threshold shift is the vacuum step of a blank, which is the same stack with a layer of HfO₂, less this stack's. In trials with Tc alone, no chain of bonds joined the silica to the hafnia in 8 of 11 cells. The shift of such a cell is that of two separate faces with the oxide between them, and not of a bonded gate stack.", "check_against_measurements": "This method missed its check: for six elements, differences between mean shifts were 0.32 V off, where 0.25 was allowed and predicting no change gives 0.44. That supports a large change's direction, and not its size. The other quantities are unchecked. No measured shift was compared for B. No measured shift was compared for Tc.", "limits": "There is no silicon channel, gate metal or fixed charge, and the layer was put at the interface by hand. The potentials have no explicit long-range electrostatics. PET-MAD's energies favour large dipoles more than r²SCAN's do, so it probably exaggerates differences between layers. The slab's free faces can set its gap. The melt's height is fixed by an assumed volume for each oxide, which the added thickness mostly repeats.", "note": "This is one small glass. Its step scatters from glass to glass by 0.6 to 1.2 V, depending on the layer, so only the mean of many is a prediction. A state's shares are as the DFT code divides it among the atoms, and another division would give other shares.", "zero_of_the_shifts": "The blank only adds HfO₂ to HfO₂, which should shift nothing, yet its vacuum step lies 0.26 ± 0.05 V from that of the stack with no layer, for an unknown cause. So the zero of these shifts is unsure by about that much, and those from the blank were mostly more negative than the measured ones.", "r2SCAN": {"vacuum_step_hafnia_less_silica_eV": -1.339, "slab_gap_eV": 1.132, "highest_filled_state_shares": {"O": 0.94, "Si": 0.0, "Hf": 0.04, "Tc": 0.0, "B": 0.02}, "lowest_empty_state_shares": {"O": 0.49, "Si": 0.0, "Hf": 0.02, "Tc": 0.49, "B": 0.01}, "threshold_shift_V": -0.301, "largest_force_left_eV_per_angstrom": 0.113, "dopants": {"B": {"effective_coordination_number": 2.85, "oxygen_bond_angstrom": 1.365, "share_of_its_oxygens_on_Si": 0.0, "share_of_its_oxygens_on_Hf": 0.67}, "Tc": {"effective_coordination_number": 3.85, "oxygen_bond_angstrom": 1.709, "share_of_its_oxygens_on_Si": 0.08, "share_of_its_oxygens_on_Hf": 0.25}}, "Si_O_Si_bridges": 47, "oxygens_on_one_Si": 2, "O_O_bonds": 0}, "HSE06_on_that_structure": {"vacuum_step_hafnia_less_silica_eV": -1.422, "slab_gap_eV": 2.125}, "structure_from_the_learned_potentials": {"cell_angstrom": [10.5, 10.5, 31.0], "elements": "O O Si O Si O Si O O O O Si O Si O O Si O O O O O O Si O O O O Si O O O Si Si Si O O Si O O Si O Si O O Si Si O O Si O Si Si O Si Si O O O O O O O O O O O Si O O Si Si O O Hf Hf O O O Hf Hf O O O O Hf Hf O Hf O Hf Hf O O O O O O O Hf Hf O O O O O O O O O Hf Hf O O O Hf Hf O O Hf O Hf O O O O Hf O Hf Hf O Hf Hf O O O O O Hf O Hf O O O Tc O O Tc Tc O B O O O O O O O O O O O O Tc O O O B O O O O O Tc O Tc", "tags": "00001100111011010101000000110000100001011011001110101111010001100100101011122122111212212221211121221111211112211212122221222111222112221212122111111111111111111111111111111111", "positions_angstrom": [[2.664, 7.051, 7.225], [5.564, 3.476, 7.696], [6.219, 0.589, 6.726], [2.446, 10.055, 8.636], [4.31, 4.022, 11.555], [8.698, 9.97, 9.099], [6.163, 3.412, 6.196], [1.375, 8.033, 5.192], [0.93, 8.838, 14.64], [6.531, 6.495, 9.705], [6.447, 0.056, 10.109], [8.824, 4.387, 7.014], [4.84, 5.608, 11.605], [6.313, 1.911, 12.981], [7.292, 1.156, 7.838], [9.233, 6.587, 12.408], [5.41, 6.345, 5.702], [4.047, 7.126, 9.603], [6.736, 7.254, 5.393], [0.306, 0.231, 9.994], [0.376, 8.959, 7.444], [8.032, 5.595, 7.694], [9.531, 3.603, 8.254], [0.558, 3.048, 8.276], [3.46, 4.846, 8.275], [6.916, 9.828, 5.992], [5.158, 2.978, 12.502], [8.414, 1.89, 10.19], [0.179, 8.973, 5.845], [4.008, 6.889, 5.008], [3.392, 2.081, 8.297], [5.607, 4.732, 5.379], [1.141, 3.762, 11.17], [7.649, 8.38, 6.184], [3.836, 6.4, 8.152], [9.908, 4.815, 5.873], [5.872, 1.86, 5.729], [9.617, 9.596, 10.386], [5.21, 6.528, 7.301], [0.253, 8.44, 9.972], [8.819, 2.867, 11.432], [7.77, 8.082, 7.794], [5.294, 6.905, 10.66], [9.039, 6.67, 9.79], [9.162, 8.438, 5.546], [3.307, 0.58, 7.674], [7.802, 6.764, 8.747], [10.419, 2.874, 11.869], [3.214, 7.676, 13.681], [0.934, 4.253, 5.768], [0.524, 5.271, 11.02], [4.21, 3.451, 8.56], [7.705, 0.715, 9.307], [6.23, 0.305, 12.595], [0.923, 9.567, 8.9], [6.72, 9.701, 11.474], [0.987, 2.714, 5.146], [4.654, 3.444, 10.098], [1.383, 4.032, 7.297], [1.86, 5.415, 5.135], [4.829, 0.07, 7.422], [1.265, 3.089, 9.705], [8.513, 4.419, 11.047], [2.594, 0.757, 6.219], [7.766, 3.491, 6.214], [7.813, 2.432, 12.627], [0.278, 0.039, 5.339], [2.464, 6.873, 5.605], [5.83, 8.295, 11.421], [0.528, 1.597, 7.528], [9.467, 5.74, 11.028], [1.073, 1.298, 5.998], [4.642, 1.764, 20.322], [9.549, 8.855, 17.597], [8.91, 5.334, 21.867], [2.471, 8.658, 25.571], [1.001, 8.661, 24.177], [2.356, 10.234, 21.574], [8.971, 8.669, 23.97], [2.473, 1.656, 25.57], [9.034, 8.658, 21.843], [10.129, 10.409, 22.355], [7.705, 10.137, 21.537], [1.325, 10.409, 25.992], [2.088, 5.073, 20.355], [2.472, 5.154, 25.568], [10.389, 3.407, 24.455], [10.476, 8.711, 20.374], [7.726, 5.159, 25.555], [3.77, 6.907, 25.941], [5.135, 6.908, 24.465], [3.298, 1.598, 21.817], [3.769, 10.407, 25.946], [7.704, 7.045, 22.03], [10.004, 1.666, 20.336], [5.495, 3.746, 18.358], [8.972, 1.658, 23.973], [1.996, 1.851, 20.223], [1.004, 5.157, 24.172], [5.133, 10.408, 24.468], [3.378, 5.161, 21.912], [1.166, 6.79, 18.342], [4.823, 0.01, 22.28], [2.382, 6.996, 22.021], [3.718, 8.662, 23.985], [10.137, 5.319, 20.337], [4.727, 5.217, 20.369], [4.868, 3.454, 22.319], [7.14, 1.969, 20.834], [6.247, 8.659, 24.172], [5.136, 3.407, 24.465], [0.804, 3.476, 20.598], [9.834, 3.427, 22.233], [6.249, 1.656, 24.178], [10.23, 6.923, 22.314], [10.39, 6.908, 24.454], [3.726, 8.617, 21.812], [9.022, 6.911, 25.923], [6.579, 10.406, 25.99], [7.724, 8.66, 25.557], [8.975, 5.16, 23.97], [6.194, 6.71, 20.722], [1.325, 3.408, 25.992], [9.02, 10.411, 25.933], [3.721, 1.655, 23.984], [3.008, 8.124, 19.904], [0.904, 0.099, 20.046], [2.229, 3.382, 22.189], [7.727, 1.657, 25.561], [10.387, 10.411, 24.458], [3.769, 3.404, 25.941], [5.905, 0.085, 20.396], [8.796, 1.432, 21.844], [6.249, 5.159, 24.171], [6.58, 3.412, 25.986], [1.328, 6.906, 25.986], [4.892, 6.776, 22.36], [9.02, 3.41, 25.926], [1.086, 6.887, 20.39], [3.721, 5.154, 23.985], [5.798, 3.414, 20.532], [1.003, 1.659, 24.176], [6.581, 6.91, 25.985], [5.58, 8.584, 20.822], [4.854, 5.248, 17.774], [0.155, 0.867, 18.002], [3.337, 9.263, 15.899], [6.881, 1.568, 16.228], [8.241, 6.662, 13.962], [6.145, 1.956, 14.599], [3.209, 9.323, 19.152], [4.399, 9.95, 19.164], [2.08, 9.871, 18.646], [5.693, 6.576, 18.471], [7.904, 7.643, 19.529], [7.728, 2.887, 16.836], [0.644, 3.57, 18.455], [7.229, 5.322, 14.03], [7.326, 10.225, 18.831], [5.186, 5.313, 16.142], [10.466, 2.677, 15.843], [7.282, 4.82, 20.792], [5.63, 1.222, 17.289], [7.97, 8.736, 18.128], [2.661, 3.878, 11.802], [2.149, 6.644, 16.142], [2.436, 2.083, 16.874], [2.034, 6.346, 17.484], [3.078, 5.423, 17.898], [7.918, 0.237, 16.142], [7.018, 8.134, 16.886], [9.261, 6.659, 15.296], [8.418, 9.452, 11.541], [0.806, 2.29, 17.252], [7.312, 8.067, 13.961], [2.397, 8.14, 15.076]]}, "structure_after_r2SCAN": {"cell_angstrom": [10.5, 10.5, 31.0], "elements": "O O Si O Si O Si O O O O Si O Si O O Si O O O O O O Si O O O O Si O O O Si Si Si O O Si O O Si O Si O O Si Si O O Si O Si Si O Si Si O O O O O O O O O O O Si O O Si Si O O Hf Hf O O O Hf Hf O O O O Hf Hf O Hf O Hf Hf O O O O O O O Hf Hf O O O O O O O O O Hf Hf O O O Hf Hf O O Hf O Hf O O O O Hf O Hf Hf O Hf Hf O O O O O Hf O Hf O O O Tc O O Tc Tc O B O O O O O O O O O O O O Tc O O O B O O O O O Tc O Tc", "tags": "00001100111011010101000000110000100001011011001110101111010001100100101011122122111212212221211121221111211112211212122221222111222112221212122111111111111111111111111111111111", "positions_angstrom": [[2.664, 7.051, 7.225], [5.564, 3.476, 7.696], [6.219, 0.589, 6.726], [2.446, 10.055, 8.636], [4.31, 4.012, 11.558], [8.685, 9.967, 9.086], [6.163, 3.412, 6.196], [1.375, 8.033, 5.192], [0.774, 8.638, 14.754], [6.532, 6.495, 9.702], [6.439, 0.043, 10.102], [8.824, 4.387, 7.014], [4.844, 5.595, 11.591], [6.313, 1.902, 12.994], [7.292, 1.156, 7.838], [9.224, 6.574, 12.424], [5.41, 6.345, 5.702], [4.051, 7.127, 9.6], [6.736, 7.254, 5.393], [0.292, 0.238, 9.978], [0.376, 8.959, 7.444], [8.032, 5.595, 7.694], [9.531, 3.603, 8.254], [0.558, 3.048, 8.276], [3.46, 4.846, 8.275], [6.916, 9.828, 5.992], [5.159, 2.964, 12.505], [8.404, 1.88, 10.2], [0.179, 8.973, 5.845], [4.008, 6.889, 5.008], [3.392, 2.081, 8.297], [5.607, 4.732, 5.379], [1.138, 3.754, 11.177], [7.649, 8.38, 6.184], [3.836, 6.4, 8.152], [9.908, 4.815, 5.873], [5.872, 1.86, 5.729], [9.611, 9.597, 10.365], [5.21, 6.528, 7.301], [0.256, 8.447, 9.963], [8.812, 2.86, 11.44], [7.77, 8.082, 7.794], [5.296, 6.898, 10.659], [9.035, 6.668, 9.802], [9.162, 8.438, 5.546], [3.307, 0.58, 7.674], [7.804, 6.763, 8.748], [10.412, 2.865, 11.87], [2.895, 7.268, 13.718], [0.934, 4.253, 5.768], [0.513, 5.258, 11.025], [4.21, 3.451, 8.56], [7.695, 0.712, 9.309], [6.239, 0.302, 12.59], [0.921, 9.574, 8.897], [6.72, 9.696, 11.472], [0.987, 2.714, 5.146], [4.65, 3.435, 10.099], [1.383, 4.032, 7.297], [1.86, 5.415, 5.135], [4.829, 0.07, 7.422], [1.259, 3.09, 9.706], [8.506, 4.411, 11.052], [2.594, 0.757, 6.219], [7.766, 3.491, 6.214], [7.812, 2.433, 12.643], [0.278, 0.039, 5.339], [2.464, 6.873, 5.605], [5.836, 8.284, 11.431], [0.528, 1.597, 7.528], [9.458, 5.73, 11.036], [1.073, 1.298, 5.998], [4.589, 1.515, 20.491], [9.469, 8.697, 17.766], [8.835, 5.094, 22.053], [2.386, 8.416, 25.761], [0.916, 8.419, 24.367], [2.313, 9.983, 21.728], [8.886, 8.427, 24.16], [2.388, 1.414, 25.76], [9.006, 8.437, 22.033], [10.061, 10.172, 22.566], [7.685, 9.891, 21.641], [1.24, 10.167, 26.181], [2.018, 4.829, 20.549], [2.387, 4.912, 25.758], [10.304, 3.165, 24.645], [10.44, 8.485, 20.565], [7.64, 4.918, 25.745], [3.685, 6.665, 26.131], [5.05, 6.666, 24.655], [3.248, 1.353, 21.993], [3.684, 10.165, 26.136], [7.665, 6.828, 22.17], [9.959, 1.404, 20.51], [5.42, 3.562, 18.534], [8.887, 1.416, 24.163], [1.951, 1.606, 20.399], [0.919, 4.915, 24.362], [5.048, 10.166, 24.658], [3.314, 4.92, 22.094], [1.056, 6.575, 18.546], [4.764, -0.216, 22.464], [2.322, 6.756, 22.22], [3.632, 8.42, 24.175], [10.065, 5.069, 20.535], [4.648, 4.981, 20.515], [4.798, 3.218, 22.486], [7.084, 1.739, 21.029], [6.162, 8.418, 24.362], [5.051, 3.165, 24.654], [0.742, 3.222, 20.786], [9.764, 3.174, 22.413], [6.164, 1.414, 24.368], [10.171, 6.681, 22.499], [10.305, 6.667, 24.644], [3.667, 8.375, 22.0], [8.937, 6.67, 26.113], [6.494, 10.164, 26.18], [7.639, 8.418, 25.746], [8.89, 4.918, 24.16], [6.129, 6.481, 20.906], [1.24, 3.166, 26.182], [8.935, 10.169, 26.123], [3.636, 1.413, 24.174], [3.009, 7.842, 20.093], [0.891, -0.151, 20.16], [2.159, 3.132, 22.37], [7.642, 1.415, 25.751], [10.302, 10.169, 24.648], [3.684, 3.162, 26.13], [5.864, -0.162, 20.565], [8.752, 1.196, 22.014], [6.164, 4.918, 24.36], [6.495, 3.17, 26.176], [1.242, 6.664, 26.176], [4.834, 6.513, 22.542], [8.935, 3.168, 26.116], [1.014, 6.634, 20.6], [3.636, 4.912, 24.174], [5.732, 3.17, 20.701], [0.918, 1.418, 24.366], [6.496, 6.668, 26.174], [5.541, 8.356, 21.058], [4.775, 5.089, 18.019], [0.208, 0.625, 18.161], [3.282, 9.052, 15.756], [6.904, 1.545, 16.248], [8.244, 6.697, 13.984], [6.149, 1.916, 14.618], [3.218, 9.027, 19.324], [4.407, 9.661, 19.32], [2.087, 9.571, 18.811], [5.597, 6.44, 18.688], [7.833, 7.391, 19.636], [7.671, 2.917, 16.849], [0.566, 3.338, 18.635], [7.116, 5.45, 14.012], [7.23, 10.002, 18.927], [5.091, 5.166, 16.389], [10.502, 2.42, 16.008], [7.196, 4.585, 21.01], [5.682, 1.11, 17.311], [7.888, 8.509, 18.261], [2.66, 3.868, 11.8], [2.045, 6.511, 16.343], [2.471, 1.96, 17.1], [1.938, 6.19, 17.676], [3.003, 5.285, 18.102], [8.014, 0.282, 16.149], [6.981, 7.933, 16.974], [9.254, 6.558, 15.319], [8.417, 9.45, 11.522], [0.826, 2.077, 17.432], [7.45, 8.182, 14.005], [2.237, 7.904, 15.129]]}, "run_times": ["melt and quench of 2 cells with the learned potential PET-MAD, 64 runs (176 atoms): 3,810 to 7,221 s each on 4 vCPUs (AMD EPYC).", "r²SCAN relaxation, 127 runs (176 atoms): 197 to 989 s each on 16 vCPUs (AMD EPYC, Intel Xeon).", "HSE06 single point, 3 runs (176 atoms): 1,290 to 1,454 s each on 16 vCPUs (AMD EPYC, Intel Xeon)."]}